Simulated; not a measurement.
{"formula": "Sc2InIO8", "space_group": "Cmmm", "property": "orbital make-up of the electronic states", "method": {"name": "r²SCAN, with Löwdin's projections of the states", "program": "our DFT code", "known_error": "In our tests on 61 crystals, our DFT code and VASP agreed within 0.05 eV on a centre and 1 point on a share nine times in ten, but another choice of orbitals often changes a share by 10 to 60% of itself, and typically moves a centre by 0.1 eV, or by 0.3 for an early metal's d and 0.7 for a metal's p."}, "notes": ["Our DFT code projects the states on free atoms' orbitals, made orthogonal by Löwdin's method, and our own script averages over energy, so counts and shares are approximate.", "A shell's centre is the mean energy of the middle 80% of its filled states, over all its element's atoms, and its marks are the means around their 10% and 90% points. Its count includes its share of the bonds, so a formally empty shell has one too.", "What a shell has below the lowest energy that is counted, as in the 2s bands of N, O and F, is left out, so its count can be short.", "Energies are from the valence-band top, and states are counted down to −12 eV, or −17 for In 5s. A shell may have gaps between its marks, so its centre is a mean and needn't be a level. Weight in a distant band can pull a mark far out, and the centre too.", "The shares of the highest filled and the lowest empty state are means over any states that are degenerate with them. Those within 0.3 eV can differ, since a flatter band nearby can outweigh that state.", "The rest of the states lies in shells that aren't named, such as most elements' outer s, or in no orbital, as between the atoms. At the lowest empty state it is so large that the named shells are a poor description. Most metals' empty p shells aren't projected on, so their neighbours' counts and shares take in part of that weight.", "The d shell of Sc is wide enough to take in part of the neighbours' states, so its weight in the filled states can be too high.", "These states are calculated without spin–orbit coupling, which would split I 5p and In 5p.", "The remaining notes are on the crystal's structure and ground state.", "The gap of an oxide of Zn, Cd, In or tetravalent Sn in r²SCAN is often half the real one."], "values": {"filled_shells": {"Sc 3d": {"electrons_per_atom": 1.1, "centre_eV": -2.61, "lower_mark_eV": -5.6, "upper_mark_eV": -1.1}, "In 5s": {"electrons_per_atom": 0.5, "centre_eV": -5.05, "lower_mark_eV": -7.1, "upper_mark_eV": -2.9}, "In 5p": {"electrons_per_atom": 0.7, "centre_eV": -3.37, "lower_mark_eV": -5.7, "upper_mark_eV": -1.7}, "I 5p": {"electrons_per_atom": 1.4, "centre_eV": -6.56, "lower_mark_eV": -6.8, "upper_mark_eV": -5.8}, "O 2p": {"electrons_per_atom": 5.0, "centre_eV": -2.38, "lower_mark_eV": -5.7, "upper_mark_eV": -0.7}}, "shares_within_0.3_eV_of_the_valence_band_top_percent": {"O 2p": 98, "Sc 3d": 1, "the rest": 1}, "shares_within_0.3_eV_of_the_conduction_band_bottom_percent": {"O 2p": 37, "Sc 3d": 21, "In 5s": 5, "the rest": 37}, "shares_of_the_highest_filled_state_percent": {"O 2p": 99}, "shares_of_the_lowest_empty_state_percent": {"O 2p": 29, "Sc 3d": 17, "In 5s": 11, "the rest": 42}}, "structure": {"cell": {"a": 6.625, "b": 6.818, "c": 6.439}, "sites": [["Sc", "4k", 0, 0, 0.2432], ["In", "2b", 0.5, 0, 0], ["I", "2c", 0.5, 0, 0.5], ["O", "4g", 0.1912, 0, 0], ["O", "4h", 0.2168, 0, 0.5], ["O", "8n", 0, 0.3119, 0.2854]], "relaxed_in": "r²SCAN", "starting_structure": "a calculated one from the Alexandria database"}, "ground_state": {"method": "r²SCAN", "program": "our DFT code", "energy_above_hull_meV_per_atom": 0, "magnetic_order": "none"}, "run_times": {"this_property": ["Our DFT code, r²SCAN single point with density of states (12 atoms, 144 k-points, 1,296-point k-mesh for the density of states): 12 s on 16 vCPUs (AMD EPYC)."]}}